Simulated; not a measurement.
{"formula": "KCuZrS3", "space_group": "Cmcm", "property": "point defect", "of": {"defect": "K on Cu's site"}, "method": {"name": "HSE06 supercell at one k-point, with the atoms held where r²SCAN left them after a search in PBEsol, and corrected for its size", "program": "VASP 6.6.1, with our DFT code for the band gap and the permittivities, and pydefect 0.10.1 for the correction"}, "notes": ["Charges from +2 to −2 were calculated, in a supercell of 60 atoms whose images lie 9.8 Å apart. There, at one mean-value k-point, away from Γ, VASP relaxed 18 defect structures with PBEsol, and then, with r²SCAN, the best at each charge that the defect held. A relaxation stops, often at its first step in the second functional, once it is predicted to gain under 4 meV more in the first or 8 meV in the second, and that gain is counted. One that runs out of steps may have up to 50 meV left. The size correction (after Kumagai and Oba) uses a static permittivity of 7 to 56 by axis.", "VASP then ran HSE06 on one of the defect's structures and on the perfect cell, with the atoms held. Those are the states that were stable in r²SCAN or might become so, and the hybrid hasn't tested any other charge. The valence-band top is the perfect cell's highest level, moved by r²SCAN's step from its k-point to the true top, and the gap of 1.5 eV is HSE06's by our DFT code.", "An electron that might trap itself beside it wasn't sought. Only the nearest neighbours are listed, so longer bonds may be left out.", "The remaining notes are on the crystal's structure and ground state.", "r²SCAN puts Cu's and Ag's filled d levels too high, so such a compound's gap is typically 0.6 to 1.1 eV too narrow, and can close."], "structure": {"cell": {"a": 3.753, "b": 14.108, "c": 9.807}, "sites": [["K", "4c", 0, 0.2557, 0.25], ["Cu", "4c", 0, 0.5342, 0.25], ["Zr", "4a", 0, 0, 0], ["S", "4c", 0, 0.9368, 0.25], ["S", "8f", 0, 0.379, 0.5544]], "relaxed_in": "r²SCAN", "starting_structure": "a calculated one from the Materials Project"}, "values": {"host_band_gap_eV": 1.49, "stable_charges": [0], "transition_levels": []}, "ground_state": {"method": "r²SCAN", "program": "our DFT code", "energy_above_hull_meV_per_atom": 0, "magnetic_order": "none"}, "notes_on_the_results": {"notes": ["The defect is neutral at every Fermi level, with no level found in the gap. No positive state was found to be stable in the gap. No negative state was found to be stable in the gap.", "Counting from the valence-band top, the study from r²SCAN's energies, in the same gap, has no level in the gap.", "At a charge of 0, it has 1 K at 2.68 Å, 5 S at 2.69 to 3.14 Å and 1 Cu at 3.05 Å, where Cu had 4 S at 2.28 to 2.33 Å (of which 1 S is now 4.07 Å away), and lies 1.9 Å off the site, and one K atom has moved 0.9 Å away from the defect's site."], "on_the_method": {"known_error": "This sort of defect wasn't checked systematically, but donors' levels deeper than 0.1 eV were 0.3 eV from measured ones on average, and anion vacancies' 0.5 eV."}}, "run_times": {"this_property": ["Our DFT code, r²SCAN single point (12 atoms, 48 k-points): 14 s on 4 vCPUs (Intel Xeon Platinum 8375C).", "Our DFT code, HSE06 single point with band energies (12 atoms, 81 k-points, bands at 2 k-points): 2.0 min on 16 vCPUs (Intel Xeon).", "Our DFT code, r²SCAN single point with band energies (12 atoms, 80 k-points, bands at 4 k-points): 18 s on 4 vCPUs (Intel Xeon).", "Our DFT code, r²SCAN DFPT Γ-point phonons, permittivity and Born charges with their ground state (12 atoms, 120 k-points, 675-point k-mesh for the density and further k-points of its own for the field's response): 2.8 min on 16 vCPUs (AMD EPYC).", "pydefect, finite-size charge corrections, 17 runs: 2 to 5 s each on 4 vCPUs, summing to 46 s.", "Its runs, timed or not, include those on the perfect crystal, and the semilocal search for the defect's structures."]}}